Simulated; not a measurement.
{"material": "amorphous SiO₂/largely crystalline HfO₂ with an oxide layer of 75% Mo and 25% In", "family": "dipole layers between amorphous silica and largely crystalline hafnia", "design": {"dopant": "Mo", "codopant": "In", "share": 25}, "added_cations_1e14_per_cm2": {"In": 1.81, "Mo": 5.44}, "method": "Learned potentials made this structure. NEP89 quenched the two films, and PET-MAD relaxed them, and then, with every mass set to 25 u, melted the middle of the stack at 5000 K, held it at 3200 K for 4.5 ps, cooled it to 1400 K in 9 ps and then to 100 K, and relaxed it. r²SCAN at 500 eV (PAW, Γ point, dipole correction) then relaxed it for up to 12 steps, towards 0.12 eV/Å. Atoms tagged 0 stayed where the potentials put them, and those tagged 2 moved as one body. The undoped stacks' and crystalline oxides' values were calculated beforehand in the DFT code, with the same PAW files. A threshold shift is the vacuum step of a blank, which is the same stack with a layer of HfO₂, less this stack's.", "check_against_measurements": "This method missed its check: for six elements, differences between mean shifts were 0.32 V off, where 0.25 was allowed and predicting no change gives 0.44. That supports a large change's direction, and not its size. The other quantities are unchecked. No measured shift was compared for In. No measured shift was compared for Mo.", "limits": "There is no silicon channel, gate metal or fixed charge, and the layer was put at the interface by hand. The potentials have no explicit long-range electrostatics. PET-MAD's energies favour large dipoles more than r²SCAN's do, so it probably exaggerates differences between layers. The slab's free faces can set its gap. The melt's height is fixed by an assumed volume for each oxide, which the added thickness mostly repeats.", "note": "This is one small glass. Its step scatters from glass to glass by 0.6 to 1.2 V, depending on the layer, so only the mean of many is a prediction. A state's shares are as the DFT code divides it among the atoms, and another division would give other shares.", "zero_of_the_shifts": "The blank only adds HfO₂ to HfO₂, which should shift nothing, yet its vacuum step lies 0.26 ± 0.05 V from that of the stack with no layer, for an unknown cause. So the zero of these shifts is unsure by about that much, and those from the blank were mostly more negative than the measured ones.", "threshold_shift_of_all_cells_V": {"mean": -0.289, "standard_error": 0.073, "cells": 125, "mean_from_the_stack_with_no_layer": -0.028}, "r2SCAN": {"vacuum_step_hafnia_less_silica_eV": -1.562, "slab_gap_eV": 2.4, "highest_filled_state_shares": {"Si": 0.0, "O": 0.93, "Hf": 0.06, "Mo": 0.0, "In": 0.0}, "lowest_empty_state_shares": {"Si": 0.0, "O": 0.37, "Hf": 0.05, "Mo": 0.58, "In": 0.0}, "threshold_shift_V": -0.413, "largest_force_left_eV_per_angstrom": 0.097, "dopants": {"In": {"effective_coordination_number": 5.64, "oxygen_bond_angstrom": 2.164, "share_of_its_oxygens_on_Si": 0.18, "share_of_its_oxygens_on_Hf": 0.36}, "Mo": {"effective_coordination_number": 3.96, "oxygen_bond_angstrom": 1.789, "share_of_its_oxygens_on_Si": 0.04, "share_of_its_oxygens_on_Hf": 0.58}}, "Si_O_Si_bridges": 46, "oxygens_on_one_Si": 4, "O_O_bonds": 0}, "structure_from_the_learned_potentials": {"cell_angstrom": [10.5, 10.5, 31.0], "elements": "Si Si O O O Si O Si Si O O Si O O Si O O O O O O Si O O Si Si Si Si O O O Si O O O O Si O Si O O O O O Si O O O Si O O Si O Si O O Si O O O Si O Si O O O O O Si O Si O O O O Hf O Hf O Hf O O Hf O Hf Hf O O Hf O O O Hf O Hf O Hf O O O Hf O Hf O Hf Hf O Hf O O O O O O O O O O O O Hf O O O O Hf Hf O O Hf O O O Hf Hf Hf O Hf O O Hf O O O O O O Mo O O Mo O O O O O O Mo O Mo O O In O O Mo O Mo O In O O O", "tags": "01101100010001111011011010111101100111011111110010010011101000001100010021211111222212222112121221111122111221211121212122121212122221222111221111111111111111111111111111111", "positions_angstrom": [[5.265, 9.789, 6.53], [7.618, 5.716, 9.577], [3.324, 5.219, 16.349], [4.364, 3.748, 6.935], [8.671, 5.152, 10.692], [1.37, 4.361, 13.112], [2.082, 4.79, 7.585], [4.171, 7.804, 8.543], [0.012, 1.104, 7.257], [4.07, 9.727, 12.079], [4.382, 6.175, 8.262], [0.307, 8.926, 6.265], [2.952, 1.602, 7.74], [7.916, 0.793, 12.574], [9.47, 8.258, 11.641], [8.094, 3.318, 13.169], [6.917, 5.657, 13.05], [5.263, 8.869, 7.907], [9.414, 2.615, 11.005], [10.039, 9.664, 12.202], [6.665, 4.502, 9.055], [4.081, 8.168, 11.707], [1.784, 2.926, 9.49], [0.81, 10.486, 6.368], [0.657, 10.085, 13.302], [8.231, 9.89, 6.502], [1.374, 7.244, 13.002], [6.791, 6.942, 12.111], [2.91, 4.043, 12.816], [1.848, 0.432, 12.655], [0.596, 0.721, 8.755], [6.859, 4.207, 13.761], [0.752, 3.189, 14.085], [3.448, 6.298, 5.894], [4.139, 8.991, 5.604], [8.054, 7.956, 12.387], [3.188, 0.512, 11.759], [6.86, 2.546, 10.936], [2.056, 1.378, 9.073], [2.763, 7.406, 12.226], [9.292, 8.305, 10.064], [1.174, 8.617, 13.926], [6.722, 6.698, 10.504], [5.431, 3.535, 13.408], [9.93, 4.126, 10.624], [4.028, 1.808, 12.112], [1.498, 8.148, 5.474], [10.365, 4.466, 9.061], [8.096, 2.243, 11.933], [6.758, 9.815, 5.843], [2.825, 8.132, 7.685], [5.909, 3.385, 9.961], [8.307, 6.558, 8.354], [2.994, 7.885, 6.077], [4.082, 8.023, 10.109], [2.794, 0.508, 10.189], [4.274, 3.384, 12.313], [8.932, 0.849, 6.894], [0.125, 7.185, 11.979], [9.318, 9.075, 5.576], [3.603, 5.219, 7.155], [0.397, 2.699, 7.146], [4.455, 2.186, 7.541], [5.073, 0.924, 6.704], [4.749, 4.044, 10.897], [0.569, 4.461, 11.715], [5.297, 2.321, 8.94], [10.45, 8.149, 7.683], [1.056, 3.74, 8.255], [5.372, 7.6, 12.455], [9.045, 8.014, 8.513], [8.076, 9.159, 7.935], [2.052, 5.843, 25.466], [10.169, 6.733, 19.48], [9.047, 5.843, 25.463], [5.808, 6.532, 18.955], [5.46, 10.376, 21.891], [5.186, 1.23, 18.522], [8.324, 6.131, 17.094], [8.453, 3.387, 20.405], [9.04, 3.033, 25.522], [2.046, 0.592, 25.472], [0.298, 1.884, 25.1], [0.302, 0.631, 23.517], [0.255, 0.402, 21.146], [9.054, 9.722, 24.003], [9.052, 0.594, 25.474], [0.298, 3.357, 23.714], [3.799, 7.132, 25.098], [10.317, 0.809, 19.125], [7.254, 7.578, 20.112], [5.549, 8.282, 25.526], [7.446, 6.117, 21.495], [5.545, 0.592, 25.459], [3.691, 0.927, 21.306], [7.307, 0.625, 23.516], [2.05, 4.47, 23.995], [8.906, 4.688, 21.918], [4.45, 10.466, 16.975], [2.194, 9.932, 21.806], [2.745, 8.607, 20.174], [1.986, 6.966, 21.138], [9.045, 4.468, 23.997], [7.285, 5.879, 23.516], [7.277, 0.646, 21.372], [3.69, 5.726, 21.331], [9.242, 1.758, 21.345], [5.542, 4.472, 23.999], [2.052, 3.035, 25.523], [4.223, 2.639, 17.206], [2.049, 8.285, 25.524], [0.843, 2.092, 16.814], [4.428, 2.23, 20.028], [7.348, 5.06, 19.704], [7.304, 8.603, 23.714], [6.738, 2.268, 17.696], [5.545, 5.84, 25.477], [5.754, 4.931, 17.65], [3.787, 0.623, 23.511], [4.453, 7.489, 20.414], [5.55, 9.714, 23.995], [5.542, 3.033, 25.523], [6.852, 0.338, 19.438], [3.8, 8.599, 23.706], [8.758, 1.249, 15.944], [3.794, 1.883, 25.092], [0.358, 5.712, 21.342], [3.796, 3.347, 23.698], [0.545, 9.041, 20.177], [7.299, 7.132, 25.1], [0.302, 8.603, 23.704], [0.304, 5.88, 23.511], [7.292, 3.353, 23.704], [7.531, 4.042, 17.193], [0.302, 7.136, 25.094], [2.051, 9.721, 23.997], [3.804, 5.876, 23.515], [0.734, 2.659, 19.025], [5.587, 5.206, 21.85], [6.131, 9.463, 14.637], [7.295, 1.886, 25.094], [9.054, 8.282, 25.526], [6.847, 2.521, 21.092], [2.54, 7.98, 18.254], [3.593, 8.286, 15.637], [7.009, 9.991, 16.981], [1.464, 9.854, 16.541], [9.311, 6.993, 15.871], [2.185, 3.882, 18.424], [8.764, 8.618, 15.394], [9.368, 8.212, 20.025], [9.256, 6.072, 14.473], [10.37, 0.533, 14.331], [9.446, 3.736, 15.988], [5.633, 7.718, 17.368], [1.718, 1.754, 20.627], [9.249, 7.142, 21.728], [10.288, 2.318, 15.464], [0.62, 7.101, 16.316], [5.587, 9.255, 16.332], [6.971, 4.216, 15.344], [1.379, 5.844, 13.805], [8.45, 0.777, 18.059], [8.945, 9.737, 21.551], [3.81, 10.262, 19.671], [2.086, 8.294, 16.542], [9.063, 2.988, 18.472], [3.802, 4.29, 17.677], [2.084, 4.599, 21.9], [8.133, 10.374, 14.355], [8.847, 9.024, 18.579], [4.115, 5.303, 19.373], [0.047, 4.102, 20.181]]}, "structure_after_r2SCAN": {"cell_angstrom": [10.5, 10.5, 31.0], "elements": "Si Si O O O Si O Si Si O O Si O O Si O O O O O O Si O O Si Si Si Si O O O Si O O O O Si O Si O O O O O Si O O O Si O O Si O Si O O Si O O O Si O Si O O O O O Si O Si O O O O Hf O Hf O Hf O O Hf O Hf Hf O O Hf O O O Hf O Hf O Hf O O O Hf O Hf O Hf Hf O Hf O O O O O O O O O O O O Hf O O O O Hf Hf O O Hf O O O Hf Hf Hf O Hf O O Hf O O O O O O Mo O O Mo O O O O O O Mo O Mo O O In O O Mo O Mo O In O O O", "tags": "01101100010001111011011010111101100111011111110010010011101000001100010021211111222212222112121221111122111221211121212122121212122221222111221111111111111111111111111111111", "positions_angstrom": [[5.265, 9.789, 6.53], [7.582, 5.749, 9.566], [3.411, 6.047, 16.49], [4.364, 3.748, 6.935], [8.651, 5.236, 10.678], [1.368, 4.615, 13.088], [2.082, 4.79, 7.585], [4.171, 7.804, 8.543], [0.012, 1.104, 7.257], [4.128, 9.885, 12.058], [4.382, 6.175, 8.262], [0.307, 8.926, 6.265], [2.952, 1.602, 7.74], [7.887, 0.943, 12.593], [9.45, 8.474, 11.618], [8.017, 3.45, 13.256], [7.025, 5.842, 12.923], [5.263, 8.869, 7.907], [9.409, 2.755, 11.099], [10.046, 9.891, 12.134], [6.665, 4.502, 9.055], [4.055, 8.324, 11.696], [1.785, 2.929, 9.483], [0.81, 10.486, 6.368], [0.586, 10.348, 13.298], [8.231, 9.89, 6.502], [1.318, 7.503, 13.057], [6.787, 7.132, 12.019], [2.896, 4.277, 12.765], [1.867, 0.59, 12.697], [0.596, 0.721, 8.755], [6.826, 4.47, 13.725], [0.768, 3.472, 14.096], [3.448, 6.298, 5.894], [4.139, 8.991, 5.604], [7.994, 8.2, 12.289], [3.201, 0.656, 11.798], [6.831, 2.672, 10.983], [2.056, 1.378, 9.073], [2.703, 7.683, 12.276], [9.325, 8.379, 10.039], [1.066, 8.875, 13.978], [6.698, 6.8, 10.428], [5.391, 3.818, 13.37], [9.923, 4.236, 10.633], [4.009, 1.972, 12.173], [1.498, 8.148, 5.474], [10.365, 4.466, 9.061], [8.066, 2.4, 11.984], [6.758, 9.815, 5.843], [2.825, 8.132, 7.685], [5.873, 3.419, 9.952], [8.307, 6.558, 8.354], [2.994, 7.885, 6.077], [4.032, 8.075, 10.105], [2.8, 0.585, 10.232], [4.238, 3.56, 12.288], [8.932, 0.849, 6.894], [0.071, 7.398, 12.045], [9.318, 9.075, 5.576], [3.603, 5.219, 7.155], [0.397, 2.699, 7.146], [4.455, 2.186, 7.541], [5.073, 0.924, 6.704], [4.693, 4.119, 10.826], [0.555, 4.666, 11.697], [5.297, 2.321, 8.94], [10.45, 8.149, 7.683], [1.056, 3.74, 8.255], [5.343, 7.701, 12.414], [9.045, 8.014, 8.513], [8.076, 9.159, 7.935], [2.005, 6.84, 25.579], [10.129, 7.646, 19.608], [9.0, 6.84, 25.576], [5.794, 7.293, 19.082], [5.413, 11.342, 22.008], [5.122, 1.956, 18.553], [8.385, 6.647, 17.158], [8.422, 4.337, 20.49], [8.993, 4.03, 25.635], [1.999, 1.589, 25.585], [0.251, 2.881, 25.213], [0.255, 1.628, 23.63], [0.204, 1.336, 21.245], [9.007, 10.719, 24.116], [9.005, 1.591, 25.587], [0.25, 4.354, 23.827], [3.752, 8.13, 25.212], [10.221, 1.706, 19.254], [7.223, 8.504, 20.19], [5.502, 9.279, 25.639], [7.423, 7.096, 21.626], [5.498, 1.589, 25.572], [3.656, 1.842, 21.371], [7.26, 1.622, 23.629], [2.003, 5.467, 24.108], [8.881, 5.638, 22.025], [4.343, 11.165, 17.048], [2.165, 10.887, 21.908], [2.673, 9.496, 20.277], [1.941, 7.893, 21.282], [8.998, 5.465, 24.11], [7.238, 6.876, 23.63], [7.236, 1.611, 21.476], [3.651, 6.638, 21.432], [9.192, 2.705, 21.462], [5.495, 5.469, 24.112], [2.005, 4.032, 25.636], [4.255, 3.431, 17.246], [2.002, 9.282, 25.638], [0.786, 2.725, 16.909], [4.394, 3.064, 20.005], [7.302, 6.004, 19.906], [7.257, 9.6, 23.827], [6.732, 2.887, 17.638], [5.497, 6.837, 25.59], [5.811, 5.633, 17.803], [3.74, 1.62, 23.624], [4.378, 8.34, 20.466], [5.503, 10.711, 24.108], [5.495, 4.03, 25.636], [6.789, 1.189, 19.574], [3.753, 9.596, 23.819], [8.815, 1.641, 16.04], [3.747, 2.88, 25.206], [0.313, 6.629, 21.442], [3.749, 4.344, 23.811], [0.496, 9.955, 20.318], [7.251, 8.129, 25.214], [0.255, 9.6, 23.817], [0.257, 6.877, 23.625], [7.245, 4.35, 23.817], [7.468, 4.667, 17.128], [0.255, 8.133, 25.208], [2.004, 10.718, 24.11], [3.756, 6.873, 23.628], [0.647, 3.546, 19.074], [5.543, 6.162, 21.973], [6.067, 10.053, 14.756], [7.248, 2.883, 25.208], [9.007, 9.28, 25.639], [6.796, 3.467, 21.134], [2.435, 8.844, 18.37], [3.533, 8.952, 15.73], [6.879, 10.678, 17.139], [1.311, 10.455, 16.441], [9.366, 7.51, 15.945], [2.144, 4.657, 18.411], [8.7, 9.1, 15.555], [9.312, 9.128, 20.138], [9.285, 6.604, 14.538], [10.306, 0.857, 14.283], [9.361, 4.17, 15.886], [5.566, 8.383, 17.446], [1.664, 2.663, 20.662], [9.219, 8.099, 21.853], [10.264, 2.751, 15.509], [0.663, 7.628, 16.446], [5.494, 9.932, 16.439], [6.863, 4.709, 15.295], [1.367, 6.076, 13.82], [8.382, 1.515, 18.169], [8.891, 10.678, 21.633], [3.791, 11.115, 19.776], [2.028, 8.947, 16.622], [8.969, 3.88, 18.546], [3.813, 5.055, 17.795], [2.032, 5.532, 22.006], [8.118, 10.803, 14.475], [8.873, 9.909, 18.642], [4.083, 6.096, 19.471], [0.02, 5.02, 20.243]]}, "run_times": ["melt and quench of 2 cells with the learned potential PET-MAD, 64 runs (173 atoms): 3,303 to 6,552 s each on 4 vCPUs (AMD EPYC).", "r²SCAN relaxation, 128 runs (173 atoms): 122 to 1,024 s each on 16 vCPUs (AMD EPYC, Intel Xeon).", "HSE06 single point, 3 runs (173 atoms): 577 to 1,211 s each on 16 vCPUs (AMD EPYC, Intel Xeon)."]}